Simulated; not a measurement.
{"material": "NiAl(110) on YB₆(111) (calcium hexaboride structure)", "family": "metal films on borides", "design": {"metal": "NiAl(110)", "substrate": "YB6(111)"}, "interface": "NiAl(110) on YB₆(111) (calcium hexaboride structure)", "metal_structure": "caesium chloride", "model": "A clean film on a clean face, at 0 K. It is strained to a common cell with at least six of its atoms to a layer, and never to a smaller one or a multiple of that, even where the two lattices match, so it usually meets the face at many different sites. The work of adhesion is the work to part them, or twice the metal's surface energy if that is less. The contact angle follows from it by the Young–Dupré equation.", "method": "r²SCAN+rVV10 with PAW at 450 eV, in the DFT code. The learned potential PET-MAD searched for the face's reconstruction and the film's placing, and DFT relaxed the lowest that it found, with the ceramic's lower half held and the film's outer layers rigid. There is no dipole correction. Each material's crystal and surface energy, and an insulator's band edges, were calculated once beforehand, and aren't among this design's timed runs.", "check_against_measurements": {"summary": "The work of adhesion was compared with published wetting, mostly read at second hand (Samsonov 1973, Passerone 2006 and 2007, and others). Nearly all is of liquid drops, whose works were divided by 0.78, the median ratio of the liquids' measured tensions to the calculated surface energies. On 18 pairs, changes were 1.21 J/m² off, against 1.36 for predicting none. All 18 were calculated to wet fully, though 13 were measured at over 90°, perhaps on oxidised faces. Each value is then twice the metal's surface energy, whatever the substrate. With one disputed pair, Cu on TiB₂, the method is no better than predicting no change. The height is unchecked. Those pairs are all on TiB₂, ZrB₂ and HfB₂, so the other borides are unchecked, as are films of Sb, Bi and compounds.", "properties": {"work of adhesion": {"bar": "missed, with an error in a change of 1.21 J/m² where at most 0.45 was allowed, and 55% of signs right where 80% were needed", "least_change_taken_as_resolved": "1.3 J/m²"}}}, "warnings": ["The film is perfectly ordered, and none of its elements is let gather at a face. Its contact angle is only formal."], "work_of_adhesion_J_per_m2": 1.94, "work_to_part_J_per_m2": 1.94, "work_to_part_before_sides_relax_J_per_m2": 2.79, "work_to_part_by_PET_MAD_J_per_m2": 1.6, "contact_angle_degrees": 92, "metal_surface_energy_J_per_m2": 2.0, "ceramic_surface_energy_mean_of_both_faces_J_per_m2": 1.6, "first_layer_above_highest_ceramic_atom_angstrom": 1.66, "first_layer_to_nearest_ceramic_atom": {"Al–B": {"least_angstrom": 2.15, "mean_angstrom": 2.4}, "Al–Y": {"least_angstrom": 3.01, "mean_angstrom": 3.37}, "Ni–B": {"least_angstrom": 2.03, "mean_angstrom": 2.34}, "Ni–Y": {"least_angstrom": 2.83, "mean_angstrom": 3.35}}, "in_the_top_angstrom_of_a_cell_of_the_bare_face": "6 B and 1 Y", "area_angstrom2": 115.6, "film_principal_strains": [0.0108, -0.0096], "angle_as_laid_between_film_shortest_in_plane_bond_and_face_shortest_repeat_degrees": 5.8, "k_mesh": [5, 2, 1], "crystals": ["YB₆ is indexed in Pm-3m, with a = 4.084 Å, as DFT relaxed it. It started from the Materials Project's entry mp-2203, which PET-MAD relaxed first.", "NiAl is indexed in Pm-3m, with a = 2.857 Å, as DFT relaxed it. It started from the Crystallography Open Database's entry 9008802, which PET-MAD relaxed first."], "structure_relaxed_by_PET_MAD": {"cell_angstrom": [[5.776, 0.0, 0.0], [-0.0, 20.009, 0.0], [0.0, 0.0, 26.927]], "elements": ["B", "B", "B", "B", "B", "B", "B", "B", "B", "B", "B", "B", "Y", "Y", "Y", "Y", "B", "B", "B", "B", "B", "B", "B", "B", "B", "B", "B", "B", "B", "B", "B", "B", "B", "B", "B", "B", "B", "B", "B", "B", "Y", "Y", "Y", "Y", "B", "B", "B", "B", "B", "B", "B", "B", "B", "B", "B", "B", "B", "B", "B", "B", "B", "B", "B", "B", "B", "B", "B", "B", "Y", "Y", "Y", "Y", "B", "B", "B", "B", "B", "B", "B", "B", "B", "B", "B", "B", "B", "B", "B", "B", "B", "B", "B", "B", "B", "B", "B", "B", "Y", "Y", "Y", "Y", "B", "B", "B", "B", "B", "B", "B", "B", "B", "B", "B", "B", "Al", "Al", "Al", "Al", "Al", "Al", "Al", "Al", "Al", "Al", "Ni", "Ni", "Ni", "Ni", "Ni", "Ni", "Ni", "Ni", "Ni", "Ni", "Al", "Al", "Al", "Al", "Al", "Al", "Al", "Al", "Al", "Al", "Ni", "Ni", "Ni", "Ni", "Ni", "Ni", "Ni", "Ni", "Ni", "Ni", "Al", "Al", "Al", "Al", "Al", "Al", "Al", "Al", "Al", "Al", "Ni", "Ni", "Ni", "Ni", "Ni", "Ni", "Ni", "Ni", "Ni", "Ni", "Al", "Al", "Al", "Al", "Al", "Al", "Al", "Al", "Al", "Al", "Ni", "Ni", "Ni", "Ni", "Ni", "Ni", "Ni", "Ni", "Ni", "Ni"], "positions_angstrom": [[3.692, 14.544, 5.501], [0.804, 19.546, 5.501], [3.692, 4.54, 5.501], [0.804, 9.542, 5.501], [2.086, 14.543, 5.502], [4.974, 19.545, 5.502], [2.086, 4.538, 5.502], [4.974, 9.541, 5.502], [0.0, 10.932, 5.5], [2.888, 15.934, 5.5], [0.0, 0.928, 5.5], [2.888, 5.93, 5.5], [2.886, 11.676, 6.113], [5.774, 16.678, 6.113], [2.886, 1.671, 6.113], [5.774, 6.673, 6.113], [4.915, 13.837, 6.274], [2.027, 18.839, 6.274], [4.915, 3.833, 6.274], [2.027, 8.835, 6.274], [0.862, 13.837, 6.275], [3.75, 18.839, 6.275], [0.862, 3.832, 6.275], [3.75, 8.835, 6.275], [0.0, 12.345, 6.273], [2.888, 17.347, 6.273], [0.0, 2.34, 6.273], [2.888, 7.342, 6.273], [0.869, 12.837, 7.724], [3.757, 17.839, 7.724], [0.869, 2.832, 7.724], [3.757, 7.835, 7.724], [4.907, 12.837, 7.724], [2.018, 17.84, 7.724], [4.907, 2.833, 7.724], [2.018, 7.835, 7.724], [0.0, 14.343, 7.724], [2.888, 19.345, 7.724], [0.0, 4.338, 7.724], [2.888, 9.341, 7.724], [0.0, 10.012, 8.303], [2.888, 15.014, 8.303], [0.0, 0.007, 8.303], [2.888, 5.01, 8.303], [2.018, 12.174, 8.683], [4.906, 17.176, 8.683], [2.018, 2.17, 8.683], [4.906, 7.172, 8.683], [3.758, 12.174, 8.683], [0.87, 17.176, 8.683], [3.758, 2.17, 8.683], [0.87, 7.172, 8.683], [2.888, 10.667, 8.683], [0.0, 15.67, 8.683], [2.888, 0.663, 8.683], [0.0, 5.665, 8.683], [3.712, 11.183, 10.097], [0.833, 16.177, 10.124], [3.812, 1.169, 10.08], [0.918, 6.161, 10.115], [1.97, 11.16, 10.081], [4.854, 16.167, 10.114], [2.072, 1.178, 10.101], [4.948, 6.164, 10.12], [2.83, 12.698, 10.112], [-0.01, 17.681, 10.086], [2.942, 2.693, 10.094], [0.004, 7.663, 10.102], [-0.111, 13.383, 10.978], [2.929, 18.349, 10.925], [0.167, 3.295, 10.901], [2.844, 8.302, 10.969], [4.835, 10.491, 11.023], [1.93, 15.543, 11.15], [4.987, 0.521, 11.028], [2.094, 5.51, 11.107], [0.792, 10.502, 11.025], [3.682, 15.525, 11.122], [0.949, 0.493, 11.031], [3.848, 5.522, 11.131], [2.763, 14.015, 11.123], [5.842, 19.002, 11.023], [3.007, 4.009, 11.073], [5.695, 8.979, 11.054], [3.648, 14.494, 12.546], [0.983, 19.493, 12.446], [3.911, 4.46, 12.554], [0.761, 9.495, 12.461], [1.879, 14.528, 12.626], [5.0, 19.505, 12.445], [2.141, 4.45, 12.512], [4.79, 9.513, 12.476], [5.677, 11.006, 12.445], [2.831, 16.054, 12.606], [5.886, 0.976, 12.462], [2.963, 6.022, 12.595], [2.784, 11.616, 12.706], [5.64, 16.76, 12.74], [3.041, 1.687, 12.706], [5.933, 6.517, 12.903], [4.691, 13.712, 13.549], [2.168, 18.994, 13.51], [5.096, 3.702, 13.585], [1.887, 8.917, 13.493], [0.694, 13.798, 13.715], [3.896, 18.921, 13.501], [1.09, 3.632, 13.465], [3.568, 9.025, 13.519], [-0.243, 12.257, 13.498], [2.969, 17.449, 13.593], [0.258, 2.176, 13.584], [2.793, 7.38, 13.636], [6.437, 24.427, 15.408], [6.426, 20.262, 15.201], [6.511, 16.287, 15.555], [6.686, 12.195, 15.365], [6.615, 28.287, 15.389], [9.373, 24.32, 15.261], [9.262, 20.27, 15.313], [9.35, 16.212, 15.373], [9.568, 12.371, 15.384], [9.552, 28.226, 15.484], [8.051, 26.322, 15.465], [7.702, 22.374, 15.193], [7.794, 18.195, 15.368], [7.896, 14.237, 15.453], [8.173, 10.204, 15.2], [5.132, 26.341, 15.608], [4.876, 22.293, 15.282], [4.916, 18.227, 15.275], [5.154, 14.439, 15.373], [5.073, 10.347, 15.312], [6.561, 26.308, 17.451], [6.451, 22.298, 17.352], [6.436, 18.314, 17.394], [6.53, 14.276, 17.43], [6.561, 10.288, 17.328], [9.401, 26.292, 17.459], [9.314, 22.291, 17.34], [9.356, 18.31, 17.381], [9.417, 14.281, 17.39], [9.454, 10.299, 17.365], [7.944, 24.291, 17.346], [7.874, 20.285, 17.324], [7.969, 16.308, 17.422], [8.003, 12.271, 17.397], [8.0, 28.337, 17.413], [5.035, 24.279, 17.404], [5.006, 20.315, 17.292], [5.021, 16.296, 17.435], [5.131, 12.289, 17.39], [5.13, 28.317, 17.446], [6.513, 24.301, 19.407], [6.513, 20.299, 19.407], [6.513, 16.297, 19.407], [6.513, 12.296, 19.407], [6.513, 28.303, 19.407], [9.401, 24.301, 19.407], [9.402, 20.299, 19.407], [9.402, 16.297, 19.407], [9.402, 12.296, 19.407], [9.401, 28.303, 19.407], [7.957, 26.302, 19.407], [7.957, 22.3, 19.407], [7.957, 18.298, 19.407], [7.957, 14.296, 19.407], [7.957, 10.295, 19.407], [5.069, 26.302, 19.407], [5.069, 22.3, 19.407], [5.069, 18.298, 19.407], [5.069, 14.296, 19.407], [5.069, 10.295, 19.407], [6.513, 26.302, 21.427], [6.513, 22.3, 21.427], [6.513, 18.298, 21.427], [6.513, 14.296, 21.427], [6.513, 10.295, 21.427], [9.401, 26.302, 21.427], [9.402, 22.3, 21.427], [9.402, 18.298, 21.427], [9.402, 14.296, 21.427], [9.402, 10.295, 21.427], [7.957, 24.301, 21.427], [7.957, 20.299, 21.427], [7.957, 16.297, 21.427], [7.957, 12.296, 21.427], [7.957, 28.303, 21.427], [5.069, 24.301, 21.427], [5.069, 20.299, 21.427], [5.069, 16.297, 21.427], [5.069, 12.296, 21.427], [5.069, 28.303, 21.427]]}, "structure_relaxed_by_DFT": {"cell_angstrom": [[5.776, 0.0, 0.0], [-0.0, 20.009, 0.0], [0.0, 0.0, 26.927]], "elements": ["B", "B", "B", "B", "B", "B", "B", "B", "B", "B", "B", "B", "Y", "Y", "Y", "Y", "B", "B", "B", "B", "B", "B", "B", "B", "B", "B", "B", "B", "B", "B", "B", "B", "B", "B", "B", "B", "B", "B", "B", "B", "Y", "Y", "Y", "Y", "B", "B", "B", "B", "B", "B", "B", "B", "B", "B", "B", "B", "B", "B", "B", "B", "B", "B", "B", "B", "B", "B", "B", "B", "Y", "Y", "Y", "Y", "B", "B", "B", "B", "B", "B", "B", "B", "B", "B", "B", "B", "B", "B", "B", "B", "B", "B", "B", "B", "B", "B", "B", "B", "Y", "Y", "Y", "Y", "B", "B", "B", "B", "B", "B", "B", "B", "B", "B", "B", "B", "Al", "Al", "Al", "Al", "Al", "Al", "Al", "Al", "Al", "Al", "Ni", "Ni", "Ni", "Ni", "Ni", "Ni", "Ni", "Ni", "Ni", "Ni", "Al", "Al", "Al", "Al", "Al", "Al", "Al", "Al", "Al", "Al", "Ni", "Ni", "Ni", "Ni", "Ni", "Ni", "Ni", "Ni", "Ni", "Ni", "Al", "Al", "Al", "Al", "Al", "Al", "Al", "Al", "Al", "Al", "Ni", "Ni", "Ni", "Ni", "Ni", "Ni", "Ni", "Ni", "Ni", "Ni", "Al", "Al", "Al", "Al", "Al", "Al", "Al", "Al", "Al", "Al", "Ni", "Ni", "Ni", "Ni", "Ni", "Ni", "Ni", "Ni", "Ni", "Ni"], "positions_angstrom": [[3.692, 14.544, 5.501], [0.804, 19.546, 5.501], [3.692, 4.54, 5.501], [0.804, 9.542, 5.501], [2.086, 14.543, 5.502], [4.974, 19.545, 5.502], [2.086, 4.538, 5.502], [4.974, 9.541, 5.502], [0.0, 10.932, 5.5], [2.888, 15.934, 5.5], [0.0, 0.928, 5.5], [2.888, 5.93, 5.5], [2.886, 11.676, 6.113], [5.774, 16.678, 6.113], [2.886, 1.671, 6.113], [5.774, 6.673, 6.113], [4.915, 13.837, 6.274], [2.027, 18.839, 6.274], [4.915, 3.833, 6.274], [2.027, 8.835, 6.274], [0.862, 13.837, 6.275], [3.75, 18.839, 6.275], [0.862, 3.832, 6.275], [3.75, 8.835, 6.275], [0.0, 12.345, 6.273], [2.888, 17.347, 6.273], [0.0, 2.34, 6.273], [2.888, 7.342, 6.273], [0.869, 12.837, 7.724], [3.757, 17.839, 7.724], [0.869, 2.832, 7.724], [3.757, 7.835, 7.724], [4.907, 12.837, 7.724], [2.018, 17.84, 7.724], [4.907, 2.833, 7.724], [2.018, 7.835, 7.724], [0.0, 14.343, 7.724], [2.888, 19.345, 7.724], [0.0, 4.338, 7.724], [2.888, 9.341, 7.724], [0.0, 10.012, 8.303], [2.888, 15.014, 8.303], [0.0, 0.007, 8.303], [2.888, 5.01, 8.303], [2.018, 12.174, 8.683], [4.906, 17.176, 8.683], [2.018, 2.17, 8.683], [4.906, 7.172, 8.683], [3.758, 12.174, 8.683], [0.87, 17.176, 8.683], [3.758, 2.17, 8.683], [0.87, 7.172, 8.683], [2.888, 10.667, 8.683], [0.0, 15.67, 8.683], [2.888, 0.663, 8.683], [0.0, 5.665, 8.683], [3.717, 11.177, 10.095], [0.83, 16.17, 10.122], [3.789, 1.158, 10.097], [0.923, 6.165, 10.121], [1.975, 11.154, 10.079], [4.848, 16.163, 10.11], [2.043, 1.177, 10.095], [4.95, 6.166, 10.122], [2.839, 12.687, 10.115], [-0.024, 17.681, 10.096], [2.928, 2.69, 10.099], [0.012, 7.667, 10.109], [-0.085, 13.373, 10.578], [2.855, 18.285, 10.475], [0.058, 3.369, 10.51], [2.861, 8.318, 10.64], [4.848, 10.49, 11.01], [1.924, 15.506, 11.123], [4.952, 0.519, 11.073], [2.104, 5.51, 11.108], [0.796, 10.507, 11.022], [3.68, 15.508, 11.11], [0.912, 0.491, 11.024], [3.853, 5.516, 11.12], [2.765, 13.996, 11.118], [5.812, 19.004, 11.041], [3.011, 4.011, 11.067], [5.701, 8.984, 11.058], [3.651, 14.489, 12.539], [0.995, 19.509, 12.449], [3.92, 4.462, 12.553], [0.768, 9.503, 12.462], [1.884, 14.513, 12.618], [5.01, 19.483, 12.504], [2.15, 4.452, 12.508], [4.794, 9.53, 12.473], [5.692, 11.022, 12.437], [2.806, 16.044, 12.562], [5.88, 0.982, 12.489], [2.973, 6.027, 12.589], [2.838, 11.566, 12.664], [5.669, 16.789, 12.689], [2.952, 1.669, 12.669], [5.945, 6.501, 12.859], [4.715, 13.734, 13.538], [2.185, 18.983, 13.478], [5.114, 3.717, 13.596], [1.907, 8.912, 13.462], [0.719, 13.817, 13.728], [3.906, 18.84, 13.567], [1.072, 3.648, 13.444], [3.571, 9.021, 13.495], [-0.197, 12.312, 13.447], [2.886, 17.426, 13.516], [0.29, 2.181, 13.603], [2.81, 7.397, 13.606], [6.449, 24.436, 15.426], [6.451, 20.272, 15.256], [6.571, 16.318, 15.56], [6.721, 12.19, 15.356], [6.631, 28.277, 15.39], [9.389, 24.323, 15.334], [9.302, 20.29, 15.348], [9.379, 16.244, 15.392], [9.609, 12.375, 15.386], [9.577, 28.208, 15.466], [8.07, 26.319, 15.476], [7.689, 22.393, 15.202], [7.899, 18.215, 15.38], [7.934, 14.245, 15.438], [8.208, 10.195, 15.222], [5.136, 26.322, 15.639], [4.887, 22.306, 15.264], [4.974, 18.253, 15.399], [5.195, 14.496, 15.355], [5.122, 10.316, 15.403], [6.584, 26.312, 17.454], [6.474, 22.288, 17.351], [6.49, 18.329, 17.404], [6.554, 14.277, 17.414], [6.606, 10.284, 17.337], [9.413, 26.281, 17.465], [9.341, 22.294, 17.342], [9.387, 18.323, 17.408], [9.462, 14.28, 17.379], [9.466, 10.301, 17.371], [7.948, 24.28, 17.362], [7.91, 20.294, 17.342], [8.007, 16.311, 17.443], [8.031, 12.273, 17.403], [8.024, 28.326, 17.424], [5.062, 24.274, 17.423], [5.035, 20.327, 17.336], [5.062, 16.312, 17.419], [5.164, 12.27, 17.402], [5.144, 28.323, 17.449], [6.538, 24.301, 19.408], [6.538, 20.3, 19.408], [6.538, 16.298, 19.408], [6.538, 12.296, 19.408], [6.538, 28.303, 19.408], [9.426, 24.301, 19.408], [9.426, 20.3, 19.408], [9.426, 16.298, 19.408], [9.426, 12.296, 19.408], [9.426, 28.303, 19.408], [7.982, 26.302, 19.408], [7.982, 22.3, 19.408], [7.982, 18.299, 19.408], [7.982, 14.297, 19.408], [7.982, 10.295, 19.408], [5.094, 26.302, 19.408], [5.094, 22.3, 19.408], [5.094, 18.299, 19.408], [5.094, 14.297, 19.408], [5.094, 10.295, 19.408], [6.538, 26.302, 21.428], [6.538, 22.3, 21.428], [6.538, 18.299, 21.428], [6.538, 14.297, 21.428], [6.538, 10.295, 21.428], [9.426, 26.302, 21.428], [9.426, 22.3, 21.428], [9.426, 18.299, 21.428], [9.426, 14.297, 21.428], [9.426, 10.295, 21.428], [7.982, 24.301, 21.428], [7.982, 20.3, 21.428], [7.982, 16.298, 21.428], [7.982, 12.296, 21.428], [7.982, 28.303, 21.428], [5.094, 24.301, 21.428], [5.094, 20.3, 21.428], [5.094, 16.298, 21.428], [5.094, 12.296, 21.428], [5.094, 28.303, 21.428]]}, "notes_on_the_results": {"warnings": ["The ceramic's highest atom, from which the height is taken, is one B that stands 0.44 Å higher than the top of the bare face. It needn't have risen alone."]}, "run_times": ["search of a film's placings with PET-MAD (192 atoms): 106 s on 16 vCPUs (Intel Xeon).", "r²SCAN+rVV10 relaxation of a slab, 5 runs (80 to 192 atoms): 109 to 1,052 s each on 16 vCPUs (AMD EPYC, Intel Xeon)."]}